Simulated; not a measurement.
{"formula": "Rb3K3CrBr8", "space_group": "C2/m", "property": "orbital make-up of the electronic states", "method": {"name": "r²SCAN+U+rVV10 (U = 1 eV on Cr), with Löwdin's projections of the states", "program": "our DFT code", "known_error": "In our tests on eleven compounds of Cr to Ni, VASP's U, which acts on other orbitals than our DFT code's, gave the d states 1 to 9 points more of the valence edge, in one made the lowest empty state another band's, and moved the d states' centre up by up to 0.4 eV and the anion's p down by up to 0.6 in the five where those were compared, while another choice of orbitals often changes a share by 10 to 60% of itself."}, "notes": ["Our DFT code projects the states on free atoms' orbitals, made orthogonal by Löwdin's method, and our own script averages over energy, so counts and shares are approximate.", "A shell's centre is the mean energy of the middle 80% of its filled states, over all its element's atoms, and its marks are the means around their 10% and 90% points. Its count includes its share of the bonds, so a formally empty shell has one too.", "Energies are from the valence-band top, and states are counted down to −17 eV. A shell may have gaps between its marks, so its centre is a mean and needn't be a level. Weight in a distant band can pull a mark far out, and the centre too.", "The U lowers the filled states of the shell that it acts on and raises the empty ones, so these figures depend on its size.", "The shares of the highest filled and the lowest empty state are means over any states that are degenerate with them. Those within 0.3 eV can differ, since a flatter band nearby can outweigh that state.", "The rest of the states lies in shells that aren't named, such as most elements' outer s, or in no orbital, as between the atoms. Most metals' empty p shells aren't projected on, so their neighbours' counts and shares take in part of that weight.", "These states are calculated without spin–orbit coupling, which would split Br 4p and Rb 4p.", "The remaining notes are on the crystal's structure and ground state.", "In our tests on five chlorides and bromides, the gap in r²SCAN with a U was up to 1.5 eV too narrow.", "r²SCAN+U+rVV10 can choose the wrong magnetic order, or give one to a crystal that really has none.", "With a U, an order of the d orbitals can distort a crystal far more than it really does."], "caution": "The crystal's structure or ground state is in some doubt; see the notes after the results.", "values": {"filled_shells": {"Rb 4p": {"electrons_per_atom": 6.0, "centre_eV": -10.66, "lower_mark_eV": -10.9, "upper_mark_eV": -10.5}, "K 3p": {"electrons_per_atom": 6.0, "centre_eV": -13.32, "lower_mark_eV": -13.6, "upper_mark_eV": -13.2}, "Cr 3d": {"electrons_per_atom": 4.6, "centre_eV": -1.75, "lower_mark_eV": -3.5, "upper_mark_eV": -0.3}, "Br 4p": {"electrons_per_atom": 5.7, "centre_eV": -2.5, "lower_mark_eV": -3.5, "upper_mark_eV": -1.8}}, "shares_within_0.3_eV_of_the_valence_band_top_percent": {"Cr 3d": 61, "Br 4p": 35, "the rest": 4}, "shares_within_0.3_eV_of_the_conduction_band_bottom_percent": {"Cr 3d": 69, "Br 4p": 25, "the rest": 6}, "shares_of_the_highest_filled_state_percent": {"Cr 3d": 60, "Br 4p": 37, "the rest": 3}, "shares_of_the_lowest_empty_state_percent": {"Cr 3d": 68, "Br 4p": 24, "the rest": 8}, "other_spins_edge_below_the_valence_band_top_eV": 1.69, "other_spins_edge_above_the_conduction_band_bottom_eV": 1.54, "top_and_bottom_have_opposite_spins": false}, "structure": {"cell": {"a": 15.997, "b": 9.189, "c": 9.427, "beta": 124.42}, "sites": [["Rb", "2a", 0, 0, 0], ["Rb", "4e", 0.25, 0.25, 0], ["K", "2d", 0, 0.5, 0.5], ["K", "4f", 0.25, 0.25, 0.5], ["Cr", "2c", 0, 0, 0.5], ["Br", "4i", 0.2329, 0, 0.7242], ["Br", "4i", 0.2549, 0, 0.264], ["Br", "8j", 0.0033, 0.2011, 0.3086]], "relaxed_in": "r²SCAN+U+rVV10 (U = 1 eV on Cr)", "starting_structure": "a calculated one from the Alexandria database"}, "ground_state": {"method": "r²SCAN+U+rVV10", "program": "our DFT code", "energy_above_hull_meV_per_atom": 40, "magnetic_order": "ferromagnetic", "kind_of_order_is_decided_in_this_method": false}, "notes_on_the_results": {"notes": ["The highest energy at which Rb 4p holds most of the states is −10.48 eV, and the next band begins 6.05 eV above that. The highest energy at which K 3p holds most of the states is −13.08 eV, and the next band begins 2.15 eV above that.", "The remaining notes are on the crystal's structure and ground state.", "The crystal's relaxation began in space group R-3m with 15 atoms in the primitive cell, and didn't keep that symmetry.", "The magnetic order is undecided, since the lowest states are too close to rank with confidence. The spins lie 9.2 Å or more apart and hardly couple, so they would be paramagnetic at all but the lowest temperatures.", "The electrons with a U may settle in several states, and this is the lowest that a search found in this cell."]}, "run_times": {"this_property": ["Our DFT code, r²SCAN+U+rVV10 single point with density of states (15 atoms, 4×4×4 k-mesh, 8×8×8 k-mesh for the density of states, spin-polarised): 4.1 min on 16 vCPUs (Intel Xeon)."]}}